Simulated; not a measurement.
{"formula": "K2CaMnBr6", "space_group": "R-3", "property": "band gap", "method": {"name": "HSE06, without phonons or spin–orbit coupling", "program": "dft"}, "notes": ["Whether the gap is direct is judged in the zone of the magnetic cell, which is twice as large as the crystal's primitive cell and folds its bands.", "Excitations within a partly filled d shell can absorb light far below this gap.", "The remaining notes are on the crystal's structure and ground state.", "r²SCAN+U+rVV10 can choose the wrong magnetic order, or give one to a crystal that really has none."], "structure": {"cell": {"a": 7.709, "c": 18.293}, "sites": [["K", "6c", 0, 0, 0.2649], ["Ca", "3a", 0, 0, 0], ["Mn", "3b", 0, 0, 0.5], ["Br", "18f", 0.0145, 0.4259, 0.2491]], "relaxed_in": "r²SCAN+U+rVV10 (U = 1.7 eV on Mn)", "starting_structure": "a calculated one from the Alexandria database"}, "values": {"band_gap_eV": 5.2, "gap_type": "indirect, but nearly direct", "least_direct_gap_eV": 5.22, "sizes_of_the_largest_moments_within_atomic_spheres_μB": {"Mn": 4.56}}, "ground_state": {"method": "r²SCAN+U+rVV10", "program": "dft", "energy_above_hull_meV_per_atom": 38, "band_gap_eV": 4.5, "magnetic_order": "antiferromagnetic"}, "notes_on_the_results": {"notes": ["The remaining notes are on the crystal's structure and ground state.", "The spins lie 7.5 Å or more apart and hardly couple, so they would be paramagnetic at all but the lowest temperatures."], "on_the_method": {"known_error": "We have no test on such salts of divalent manganese, and in our tests on ten ionic halides without moments, to which it gave 4 to 6 eV, HSE06 was 1.1 to 2.6 eV narrower than the measured band gap."}}, "run_times": {"this_property": ["HSE06 single point with band energies (20 atoms, 16 k-points, bands at 4 k-points, spin-polarised): 1.9 min on 16 vCPUs (AMD EPYC)."]}}